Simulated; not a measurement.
{"formula": "MnFe2O4", "space_group": "Fd-3m", "property": "lattice thermal conductivity", "of": {"temperature_K": 600}, "method": {"name": "the phonons' Boltzmann equation with three-phonon, four-phonon and isotope scattering but none by spins, and wave-like tunnelling between branches, on forces from r²SCAN+U", "program": "The DFT code, phono3py 4.13 and FourPhonon 1.3, with our own scripts for the force constants", "known_error": "In our test of r²SCAN near 300 K on 7 crystals with such strongly damped phonons, it was typically a factor of 1.4 from the measured value, and mostly too low. None of those was a metal or a magnet, or held hydrogen."}, "notes": ["The crystal is taken as perfectly ordered, and any mixing of its elements on one kind of site, as in a solid solution, would usually lower the conductivity, and greatly if their masses differ widely.", "The conductivity is a mean over directions, for the perfect lattice as it is at 0 K, whether or not that survives to this temperature.", "The force constants were fitted to the forces in 44 randomly displaced supercells, with Born charges found by perturbation theory with PBEsol+U, on the crystal as relaxed in that, with a U of 3.5 eV on Fe and 3.9 eV on Mn.", "The forces are those of the ferrimagnetic state that was calculated, at 0 K. Heat that the spins carry is left out, and so is their scattering of phonons. That scattering would lower the lattice's part, above all where the spins are disordered. In our test at 300 K, MnF₂, MnO and MnTe, and NiO and Fe₂O₃ with a U, came out at 0.7 to 1.4 times their measured conductivities, but Cr₂O₃ at 3.4 times.", "The strongest bonds set the cubic forces' share, which says little of a loosely held atom.", "The carriers' medians are weighted by the heat that each mode carries, and that of the free path needn't be the product of the other two. These medians follow whichever modes still carry the heat, so more scattering can raise them.", "Branches are counted from the lowest at each wavevector.", "The phonons' mesh has 729 wavevectors, and a listed mode's share of the heat is that of all its equivalent wavevectors together. The modes nearest Γ also stand for the longer waves that the mesh misses, so their shares, and those of the lowest frequencies, depend on the mesh.", "Tunnelling between branches is in the conductivity, and is left out of the shares of the heat and of the medians.", "The grains' walls are taken to scatter every phonon.", "The heat capacity and the diffusivity too are the vibrations' alone.", "Wavevectors q are in the reciprocal axes of the conventional cell.", "The remaining notes are on the crystal's structure and ground state.", "In our tests on oxides, the gap in r²SCAN with a U missed measured ones by 0.5 eV on average, and was about as often too wide as too narrow.", "r²SCAN+U can choose the wrong magnetic order, or give one to a crystal that really has none."], "caution": "Some of these results are doubtful; see the notes after them.", "structure": {"origin_choice": 2, "cell": {"a": 8.533}, "sites": [["Mn", "8a", 0.125, 0.125, 0.125], ["Fe", "16d", 0.5, 0.5, 0.5], ["O", "32e", 0.2613, 0.2613, 0.2613]], "relaxed_in": "r²SCAN+U (U = 1.7 eV on Mn and 2.5 eV on Fe)", "starting_structure": "a calculated one from the Materials Project"}, "values": {"conductivity_W_per_m_K": 7.9, "isotopically_pure_conductivity_W_per_m_K": 7.9, "conductivity_in_100_nm_grains_W_per_m_K": 5.0, "frequency_below_which_heat_is_carried_in_100_nm_grains_cm-1": {"50%": 88, "90%": 244}, "percent_of_heat_by_the_lowest_three_branches_in_100_nm_grains": 77, "lattice_thermal_diffusivity_mm2_per_s": 2.2, "isochoric_heat_capacity_MJ_per_m3_K": 3.5, "heat_carriers": {"median_free_path_nm": 50, "median_speed_km_per_s": 3.6, "median_lifetime_ps": 12, "percent_of_heat_capacity_that_carries_half_the_heat": 0.44}, "frequency_below_which_heat_is_carried_cm-1": {"50%": 64, "90%": 195}, "percent_of_heat_by_frequency_cm-1": {"0 to 50": 18, "50 to 100": 56, "100 to 150": 13, "150 to 200": 3, "200 to 250": 4, "250 to 300": 2, "over 300": 3}, "percent_of_heat_by_branch": {"1": 24, "2": 34, "3": 28, "4": 0, "5": 1, "6": 2, "7 to 42": 12}, "modes_that_carry_the_most_heat": [{"branch": 3, "at": "q = (1/9, 1/9, 1/9)", "equivalent_wavevectors": 8, "frequency_cm-1": 57, "speed_km_per_s": 7.4, "lifetime_ps": 31, "percent_of_heat": 12.8}, {"branch": 2, "at": "q = (2/9, 2/9, 0)", "equivalent_wavevectors": 12, "frequency_cm-1": 50, "speed_km_per_s": 4.0, "lifetime_ps": 36, "percent_of_heat": 4.9}, {"branch": 3, "at": "q = (1/3, 1/9, 1/9)", "equivalent_wavevectors": 24, "frequency_cm-1": 101, "speed_km_per_s": 6.5, "lifetime_ps": 7.1, "percent_of_heat": 4.7}, {"branch": 2, "at": "q = (1/3, 1/9, 1/9)", "equivalent_wavevectors": 24, "frequency_cm-1": 54, "speed_km_per_s": 3.5, "lifetime_ps": 22, "percent_of_heat": 4.2}, {"branch": 3, "at": "q = (2/9, 0, 0)", "equivalent_wavevectors": 6, "frequency_cm-1": 59, "speed_km_per_s": 6.8, "lifetime_ps": 17, "percent_of_heat": 4.0}, {"branch": 1, "at": "q = (2/9, 0, 0)", "equivalent_wavevectors": 6, "frequency_cm-1": 35, "speed_km_per_s": 3.9, "lifetime_ps": 49, "percent_of_heat": 4.0}, {"branch": 2, "at": "q = (2/9, 0, 0)", "equivalent_wavevectors": 6, "frequency_cm-1": 35, "speed_km_per_s": 3.9, "lifetime_ps": 49, "percent_of_heat": 4.0}, {"branch": 3, "at": "q = (2/9, 2/9, 0)", "equivalent_wavevectors": 12, "frequency_cm-1": 89, "speed_km_per_s": 6.7, "lifetime_ps": 10, "percent_of_heat": 3.9}], "heat_capacity_weighted_anharmonic_linewidth_percent_of_frequency": 4.5, "cubic_forces_at_classical_thermal_displacements_percent_of_harmonic": 24, "four_phonon_percent_of_heat_carrying_phonons_scattering": 9, "tunnelling_percent_of_conductivity": 8}, "ground_state": {"method": "r²SCAN+U", "program": "dft", "energy_above_hull_meV_per_atom": 0, "magnetic_order": "ferrimagnetic"}, "notes_on_the_results": {"notes": ["The conductivity would be 10% higher without four-phonon scattering, and unchanged in the relaxation-time approximation.", "Our own correction for the longest sound waves, which phono3py's mesh samples poorly, gives 15% of the conductivity.", "Tunnelling isn't calculated again for the mean values without four-phonon scattering, with one isotope of each element and in grains, but is held at 0.65 W/(m K).", "By the fitted force constants, the lowest optical mode at Γ is 129 cm⁻¹, with 92% of its kinetic energy on Fe; and the lowest mode of the waves that double the cell, at L, is 88 cm⁻¹, moving the atoms mostly across the wavevector, with 59% of its kinetic energy on Fe, 24% on O and 17% on Mn.", "At 600 K its phonons are strongly damped. Heat then also shifts their frequencies, which is left out, and can change the value by a third or more.", "A separate calculation of its harmonic spectrum, by frozen waves, found no imaginary mode at its own wavevectors."]}, "run_times": {"this_property": ["Drawing of randomly displaced supercells: 1 s on 4 vCPUs (AMD EPYC).", "r²SCAN+U single point, 48 runs (spin-polarised): from 13 s (42 atoms, 12 k-points) to 53 s (70 atoms, 16 k-points) on 16 vCPUs, summing to 23 min.", "PBEsol+U single point, 2 runs (14 atoms, spin-polarised): 7 s (4×4×4 k-mesh) and 8 s (6×6×6 k-mesh) on 4 vCPUs (AMD EPYC).", "PBEsol+U relaxation (14 atoms, 5×5×5 k-mesh, spin-polarised, 4 steps): 11 s on 4 vCPUs (AMD EPYC).", "PBEsol+U single point with band energies, 2 runs (14 atoms, 6×6×6 k-mesh, spin-polarised): 7 s (bands at 2 k-points) and 14 s (bands at 47 k-points) on 4 vCPUs (AMD EPYC).", "PBEsol+U DFPT permittivity and Born charges with their ground state (14 atoms, 5×5×5 k-mesh, 8×8×8 k-mesh for the field's response in a reduced basis, spin-polarised): 92 s on 16 vCPUs (AMD EPYC).", "phono3py and FourPhonon, phonon Boltzmann transport with three-phonon scattering and randomly sampled four-phonon processes, after a fit of force constants to given forces (14 atoms, 729 three-phonon q-points): 80 s on 16 vCPUs (AMD EPYC).", "Together these used 7.0 vCPU-hours."]}}